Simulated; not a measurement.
{"formula": "CaCuO2", "space_group": "Cmmm", "property": "lattice thermal conductivity", "of": {"temperature_K": 300}, "method": {"name": "the phonons' Boltzmann equation with three-phonon, four-phonon and isotope scattering but none by spins, and wave-like tunnelling between branches, on forces from r²SCAN", "program": "The DFT code, phono3py 4.13 and FourPhonon 1.3, with our own scripts for the force constants", "known_error": "In our test of r²SCAN near 300 K on 44 crystals that are bonded in three dimensions, it lay typically 13% above single crystals' measured values and 50% above polycrystals', and one in ten was off by a factor of 2. None of those was a metal or a magnet, or held hydrogen."}, "notes": ["The crystal is taken as perfectly ordered, and any mixing of its elements on one kind of site, as in a solid solution, would usually lower the conductivity, and greatly if their masses differ widely.", "The conductivity is a mean over directions, for the perfect lattice as it is at 0 K, whether or not that survives to this temperature.", "The force constants were fitted to the forces in 34 randomly displaced supercells, with Born charges found by perturbation theory with PBEsol+U, on the crystal as relaxed in that, with a U of 7 eV on Cu.", "The forces are those of the antiferromagnetic state that was calculated, at 0 K. Heat that the spins carry is left out, and so is their scattering of phonons. That scattering would lower the lattice's part, above all where the spins are disordered. In our test at 300 K, MnF₂, MnO and MnTe, and NiO and Fe₂O₃ with a U, came out at 0.7 to 1.4 times their measured conductivities, but Cr₂O₃ at 3.4 times.", "The strongest bonds set the cubic forces' share, which says little of a loosely held atom.", "The carriers' medians are weighted by the heat that each mode carries, and that of the free path needn't be the product of the other two. These medians follow whichever modes still carry the heat, so more scattering can raise them.", "Branches are counted from the lowest at each wavevector.", "The phonons' mesh has 1,350 wavevectors, and a listed mode's share of the heat is that of all its equivalent wavevectors together. The modes nearest Γ also stand for the longer waves that the mesh misses, so their shares, and those of the lowest frequencies, depend on the mesh.", "Tunnelling between branches is in the conductivity, and is left out of the shares of the heat and of the medians.", "The grains' walls are taken to scatter every phonon. The values by axis within one grain have the bulk crystal's tunnelling.", "An element's sites are numbered in the order in which the structure lists them.", "The heat capacity and the diffusivity too are the vibrations' alone.", "Wavevectors q are in the reciprocal axes of the conventional cell. After ≡ comes the shortest equivalent one.", "The remaining notes are on the crystal's structure and ground state.", "The crystal's relaxation began in space group P2_12_12 with 16 atoms in the primitive cell, and ended within 0.03 Å of the higher symmetry of space group Cmmm.", "A real form can lie above another if it is made at high pressure or temperature. DFT can also misrank two forms, as r²SCAN puts rutile above anatase, and hcp Co above bcc.", "r²SCAN can choose the wrong magnetic order, or give one to a crystal that really has none."], "caution": "The crystal's structure or ground state is in some doubt; see the notes after the results.", "structure": {"cell": {"a": 5.408, "b": 11.029, "c": 3.143}, "sites": [["Ca", "4i", 0, 0.1357, 0], ["Cu", "4j", 0, 0.3775, 0.5], ["O", "4f", 0.25, 0.25, 0.5], ["O", "4h", 0.2461, 0, 0.5]], "relaxed_in": "r²SCAN", "starting_structure": "a calculated one from the Materials Project"}, "values": {"conductivity_W_per_m_K": 6.6, "conductivity_by_axis_W_per_m_K": {"a": 6.1, "b": 7.1, "c": 6.7}, "isotopically_pure_conductivity_W_per_m_K": 6.6, "conductivity_in_100_nm_grains_W_per_m_K": 5.5, "conductivity_by_axis_within_one_100_nm_grain_W_per_m_K": {"a": 5.2, "b": 5.6, "c": 5.9}, "frequency_below_which_heat_is_carried_in_100_nm_grains_cm-1": {"50%": 129, "90%": 322}, "percent_of_heat_by_the_lowest_three_branches_in_100_nm_grains": 50, "lattice_thermal_diffusivity_mm2_per_s": 2.3, "isochoric_heat_capacity_MJ_per_m3_K": 2.93, "heat_carriers": {"median_free_path_nm": 7.3, "median_speed_km_per_s": 4.0, "median_lifetime_ps": 1.9, "percent_of_heat_capacity_that_carries_half_the_heat": 3.0}, "frequency_below_which_heat_is_carried_cm-1": {"50%": 108, "90%": 303}, "percent_of_heat_by_frequency_cm-1": {"0 to 50": 11, "50 to 100": 32, "100 to 150": 20, "150 to 200": 14, "200 to 250": 7, "250 to 300": 6, "300 to 350": 4, "350 to 400": 2, "over 400": 5}, "percent_of_heat_by_branch": {"1": 12, "2": 22, "3": 23, "4": 6, "5": 4, "6": 4, "7 to 24": 29}, "modes_that_carry_the_most_heat": [{"branch": 3, "at": "q = (0, 1/5, 0)", "equivalent_wavevectors": 2, "frequency_cm-1": 53, "speed_km_per_s": 8.7, "lifetime_ps": 31, "percent_of_heat": 4.3}, {"branch": 2, "at": "q = (1/9, 1/5, 0)", "equivalent_wavevectors": 4, "frequency_cm-1": 48, "speed_km_per_s": 5.3, "lifetime_ps": 31, "percent_of_heat": 3.2}, {"branch": 3, "at": "q = (1/9, 0, 0)", "equivalent_wavevectors": 2, "frequency_cm-1": 58, "speed_km_per_s": 8.4, "lifetime_ps": 18, "percent_of_heat": 2.8}, {"branch": 2, "at": "q = (1/9, 1/5, 1/15)", "equivalent_wavevectors": 8, "frequency_cm-1": 51, "speed_km_per_s": 5.2, "lifetime_ps": 10, "percent_of_heat": 1.8}, {"branch": 3, "at": "q = (0, 1/5, 1/15)", "equivalent_wavevectors": 4, "frequency_cm-1": 54, "speed_km_per_s": 8.0, "lifetime_ps": 7.5, "percent_of_heat": 1.8}, {"branch": 3, "at": "q = (0, 0, 1/15)", "equivalent_wavevectors": 2, "frequency_cm-1": 44, "speed_km_per_s": 5.9, "lifetime_ps": 18, "percent_of_heat": 1.4}, {"branch": 2, "at": "q = (0, 1/5, 1/15)", "equivalent_wavevectors": 4, "frequency_cm-1": 44, "speed_km_per_s": 5.3, "lifetime_ps": 13, "percent_of_heat": 1.4}, {"branch": 3, "at": "q = (1/9, 0, 1/15)", "equivalent_wavevectors": 4, "frequency_cm-1": 63, "speed_km_per_s": 7.3, "lifetime_ps": 6.2, "percent_of_heat": 1.2}], "heat_capacity_weighted_anharmonic_linewidth_percent_of_frequency": 3.3, "cubic_forces_at_classical_thermal_displacements_percent_of_harmonic": 18, "four_phonon_percent_of_heat_carrying_phonons_scattering": 11, "tunnelling_percent_of_conductivity": 9}, "ground_state": {"method": "r²SCAN", "program": "dft", "energy_above_hull_meV_per_atom": 57, "magnetic_order": "antiferromagnetic"}, "notes_on_the_results": {"notes": ["The conductivity would be 13% higher without four-phonon scattering, and 6% lower in the relaxation-time approximation.", "Our own correction for the longest sound waves, which phono3py's mesh samples poorly, gives 8% of the conductivity.", "Tunnelling isn't calculated again for the mean values without four-phonon scattering, with one isotope of each element and in grains, but is held at 0.58 W/(m K).", "By the fitted force constants, the lowest optical mode at Γ is 109 cm⁻¹, moving the atoms mostly along c, with 100% of its kinetic energy on O (100% on O2); and the lowest mode of the waves that double the cell, at the zone-boundary point q = (1, 0, 0) ≡ (0, 1, 0), is 23 cm⁻¹, moving the atoms mostly along c, with 49% of its kinetic energy on Ca, 32% on Cu and 19% on O (19% on O1). Under 40 cm⁻¹ the fit can be off by tens of cm⁻¹, and can hide a weak instability.", "A separate calculation of its harmonic spectrum, by frozen waves, found no imaginary mode at its own wavevectors.", "The remaining notes are on the crystal's structure and ground state.", "Another structure of this formula, one from the Materials Project in space group P4/mmm, lies 49 meV per atom below the crystal.", "Without a U, the gap in r²SCAN of a compound with moments on an open d shell can be several times too narrow."]}, "run_times": {"this_property": ["Drawing of randomly displaced supercells: 2 s on 4 vCPUs (AMD EPYC).", "r²SCAN single point, 38 runs (spin-polarised): from 39 s (96 atoms, 6 k-points) to 5.4 min (160 atoms, 12 k-points) on 16 vCPUs (AMD EPYC), summing to 65 min.", "PBEsol+U single point, 3 runs (spin-polarised): from 22 s to 24 s (both of those: 32 atoms, 24 k-points) on 4 vCPUs (AMD EPYC), summing to 68 s.", "PBEsol+U single point, 2 runs (32 atoms, spin-polarised): 17 s (108 k-points) and 21 s (128 k-points) on 16 vCPUs (AMD EPYC).", "PBEsol+U search for the lowest filling of the orbitals (32 atoms, 8 k-points, spin-polarised, light settings): 25 s on 4 vCPUs (AMD EPYC).", "PBEsol+U relaxation (32 atoms, 48 k-points, spin-polarised, 7 steps): 34 s on 16 vCPUs (AMD EPYC).", "PBEsol+U single point with band energies, 2 runs (16 atoms, 240 k-points, spin-polarised): 14 s (bands at 67 k-points) and 18 s (bands at 115 k-points) on 16 vCPUs (AMD EPYC).", "PBEsol+U DFPT permittivity and Born charges with their ground state (16 atoms, 128 k-points, 320-point k-mesh for the field's response in a reduced basis, spin-polarised): 12 min on 16 vCPUs (AMD EPYC).", "phono3py and FourPhonon, phonon Boltzmann transport with three-phonon scattering and randomly sampled four-phonon processes, after a fit of force constants to given forces (8 atoms, 1,350 three-phonon q-points): 3.7 min on 16 vCPUs (AMD EPYC).", "Together these used 22 vCPU-hours."]}}